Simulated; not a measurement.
{"material": "amorphous SiO₂/largely crystalline HfO₂ with an oxide layer of 50% Ge and 50% Sr, at 3.6×10¹⁴ cations/cm²", "family": "thinner and thicker dipole layers between amorphous silica and largely crystalline hafnia", "design": {"dopant": "Sr", "codopant": "Ge", "share": 50, "cations": 4}, "added_cations_1e14_per_cm2": {"Ge": 1.81, "Sr": 1.81}, "method": "Learned potentials made this structure. NEP89 quenched the two films, and PET-MAD relaxed them, and then, with every mass set to 25 u, melted the middle of the stack at 5000 K, held it at 3200 K for 4.5 ps, cooled it to 1400 K in 9 ps and then to 100 K, and relaxed it. r²SCAN at 500 eV (PAW, Γ point, dipole correction) then relaxed it for up to 12 steps, towards 0.12 eV/Å. Atoms tagged 0 stayed where the potentials put them, and those tagged 2 moved as one body. The undoped stacks' and crystalline oxides' values were calculated beforehand in the DFT code, with the same PAW files. A threshold shift is the vacuum step of a blank, which is the same stack with a layer of HfO₂, less this stack's. The blank's layer has as many cations as this one. What HSE06 adds to the blank is taken from a blank with eight. No cell was tested for whether bonds still join the silica to the hafnia.", "check_against_measurements": "At this dose the method failed its check. With La, Al and Y, mean shifts from the blank were 0.165 V off, where predicting no shift gives 0.166, though the three came out in the measured order. From the stack with no layer, which wasn't the check's zero, they were 0.05 V off. The measured values were interpolated or scaled from other doses, and the other elements and quantities are unchecked at this one. No measured shift was compared for Ge. Measured with Sr alone, in other stacks: the most negative of five caps of unknown dose (Kirsch et al., Applied Physics Letters, 2008), whose shifts were 0.25 to 0.6 V in size (Sivasubramani et al., VLSI Symposium 2007).", "limits": "There is no silicon channel, gate metal or fixed charge, and the layer was put at the interface by hand. The potentials have no explicit long-range electrostatics. PET-MAD's energies favour large dipoles more than r²SCAN's do, so it probably exaggerates differences between layers. The slab's free faces can set its gap. The melt's height is fixed by an assumed volume for each oxide, which the added thickness mostly repeats.", "note": "This is one small glass. Its step scatters from glass to glass by 0.6 to 1.2 V, depending on the layer, so only the mean of many is a prediction. A state's shares are as the DFT code divides it among the atoms, and another division would give other shares.", "zero_of_the_shifts": "The blank only adds HfO₂ to HfO₂, which should shift nothing, yet its vacuum step lies 0.21 ± 0.05 V from that of the stack with no layer, for an unknown cause. So the zero of these shifts is unsure by about that much, and those from the blank were mostly more negative than the measured ones.", "threshold_shift_of_all_cells_V": {"mean": -0.44, "standard_error": 0.072, "cells": 128, "mean_from_the_stack_with_no_layer": -0.226}, "r2SCAN": {"vacuum_step_hafnia_less_silica_eV": -1.797, "slab_gap_eV": 3.511, "highest_filled_state_shares": {"O": 0.94, "Si": 0.04, "Hf": 0.0, "Sr": 0.01, "Ge": 0.0}, "lowest_empty_state_shares": {"O": 0.58, "Si": 0.01, "Hf": 0.31, "Sr": 0.01, "Ge": 0.1}, "threshold_shift_V": 0.386, "largest_force_left_eV_per_angstrom": 0.175, "dopants": {"Ge": {"effective_coordination_number": 3.95, "oxygen_bond_angstrom": 1.75, "share_of_its_oxygens_on_Si": 0.14, "share_of_its_oxygens_on_Hf": 0.86}, "Sr": {"effective_coordination_number": 5.14, "oxygen_bond_angstrom": 2.561, "share_of_its_oxygens_on_Si": 0.55, "share_of_its_oxygens_on_Hf": 0.64}}, "Si_O_Si_bridges": 44, "oxygens_on_one_Si": 8, "O_O_bonds": 0}, "structure_from_the_learned_potentials": {"cell_angstrom": [10.5, 10.5, 28.0], "elements": "O Si O Si O O Si Si O Si O Si O O O O Si O O O O Si Si O O O Si O O O O O Si O O O O Si O O O O Si O O Si Si Si O O O Si O O Si O O O O O O Si Si O O O O O Si Si Si Si O Hf O O Hf O O O Hf Hf O O O Hf O Hf O Hf O O Hf O O O O Hf O O O O O Hf Hf O O Hf Hf O O Hf Hf O Hf O O Hf O O O O O O O O Hf O Hf O Hf O O O O O O Hf O O O Hf Hf Hf O Sr Sr O O O O O Ge Ge", "tags": "0011100001111100010101111001100101010111011010111111001101100000000000111122222221121211112122221211111121212222222221211112222111221212111121111111111111", "positions_angstrom": [[10.264, 2.8, 5.445], [2.263, 7.018, 6.99], [4.559, 5.51, 12.215], [7.467, 0.822, 12.218], [3.949, 7.487, 10.552], [3.798, 2.827, 8.234], [10.419, 5.594, 7.485], [8.931, 3.667, 5.954], [3.517, 6.931, 5.986], [5.911, 6.026, 11.447], [5.424, 1.788, 9.914], [3.9, 2.392, 9.767], [9.561, 4.488, 11.876], [4.829, 9.867, 10.694], [2.628, 7.058, 8.57], [5.298, 7.05, 7.81], [6.586, 6.3, 8.402], [8.821, 0.063, 12.78], [7.691, 7.498, 8.468], [8.912, 6.678, 10.69], [1.378, 5.684, 6.806], [10.358, 0.529, 12.589], [4.67, 8.508, 11.546], [9.23, 2.542, 9.976], [0.586, 10.404, 11.275], [4.754, 1.205, 6.293], [3.985, 2.627, 6.63], [7.219, 0.171, 10.729], [0.787, 0.292, 13.92], [5.816, 10.239, 8.264], [1.142, 0.468, 6.075], [6.042, 7.634, 11.867], [9.658, 3.0, 8.515], [3.918, 8.849, 12.88], [2.437, 2.69, 6.082], [3.027, 5.104, 14.764], [10.167, 6.987, 8.261], [8.675, 5.83, 12.055], [3.966, 3.842, 10.475], [6.239, 0.746, 13.268], [7.506, 3.908, 5.168], [1.355, 8.173, 10.508], [5.868, 0.254, 9.817], [3.308, 9.922, 7.385], [10.412, 2.128, 12.333], [5.055, 7.336, 6.223], [0.534, 9.458, 9.945], [9.061, 7.533, 9.33], [6.162, 5.774, 9.872], [7.836, 2.405, 12.094], [9.484, 9.03, 9.728], [2.746, 3.575, 14.323], [1.452, 8.335, 6.481], [1.031, 9.946, 8.482], [2.464, 7.075, 10.146], [2.829, 1.444, 10.393], [5.306, 8.948, 5.999], [2.164, 5.701, 10.966], [7.139, 5.302, 12.178], [5.923, 6.235, 5.357], [10.247, 4.506, 8.667], [1.723, 9.815, 7.06], [6.281, 4.722, 5.929], [6.855, 5.044, 7.418], [4.933, 3.802, 6.001], [8.547, 2.899, 7.337], [9.44, 5.187, 6.264], [0.447, 2.175, 7.93], [0.943, 2.064, 6.36], [4.836, 10.209, 6.958], [3.27, 4.688, 11.612], [9.257, 2.952, 11.553], [1.942, 5.513, 17.129], [0.891, 1.148, 15.754], [0.615, 6.434, 22.769], [0.61, 8.876, 22.831], [9.365, 2.488, 22.408], [2.361, 6.483, 20.81], [4.111, 6.433, 22.767], [2.362, 1.235, 20.826], [2.361, 7.729, 22.399], [6.012, 6.258, 18.599], [5.819, 4.156, 17.845], [9.361, 9.208, 21.017], [5.692, 8.236, 17.456], [5.864, 2.488, 22.408], [3.719, 2.814, 18.858], [4.17, 9.64, 17.198], [7.726, 8.549, 15.408], [9.343, 1.178, 18.6], [5.859, 6.487, 20.81], [1.435, 2.953, 15.071], [0.614, 5.07, 21.292], [2.362, 3.953, 21.011], [7.613, 8.876, 22.832], [0.612, 3.632, 22.827], [7.603, 7.643, 18.946], [9.362, 7.731, 22.401], [4.81, 10.099, 15.332], [7.71, 5.214, 19.163], [2.432, 0.488, 16.841], [4.078, 0.186, 19.096], [7.38, 5.964, 16.342], [9.389, 6.598, 18.738], [4.112, 10.322, 21.308], [0.543, 5.047, 19.189], [9.365, 6.483, 20.814], [7.592, 4.001, 16.943], [7.613, 10.324, 21.311], [5.864, 3.958, 21.013], [7.614, 1.19, 22.785], [2.363, 2.485, 22.409], [0.612, 10.322, 21.309], [9.366, 3.954, 21.009], [7.616, 5.07, 21.29], [0.616, 1.188, 22.785], [4.11, 8.874, 22.829], [7.635, 8.935, 17.428], [4.114, 1.188, 22.784], [9.694, 0.754, 16.664], [9.627, 4.928, 17.0], [0.839, 2.6, 17.747], [0.627, 0.348, 19.213], [5.863, 9.212, 21.021], [7.616, 3.632, 22.823], [5.863, 1.239, 20.826], [5.862, 7.73, 22.399], [7.047, 2.797, 15.512], [5.599, 1.452, 15.078], [0.521, 6.777, 15.126], [4.112, 5.069, 21.292], [2.361, 9.208, 21.018], [4.137, 5.811, 19.165], [9.363, 1.234, 20.828], [3.02, 8.459, 18.254], [7.61, 6.435, 22.763], [3.962, 2.483, 14.55], [2.404, 1.332, 18.764], [7.891, 2.573, 18.407], [3.322, 7.675, 15.759], [4.112, 3.631, 22.825], [5.587, 2.259, 18.771], [2.286, 6.824, 18.799], [8.968, 6.964, 15.369], [8.91, 6.63, 13.412], [5.43, 7.85, 14.536], [3.144, 0.596, 12.492], [0.522, 7.607, 19.127], [5.558, 1.091, 17.185], [2.586, 3.684, 12.699], [7.903, 10.365, 18.897], [9.369, 7.901, 17.171], [0.68, 4.328, 17.591], [2.158, 6.456, 15.512]]}, "structure_after_r2SCAN": {"cell_angstrom": [10.5, 10.5, 28.0], "elements": "O Si O Si O O Si Si O Si O Si O O O O Si O O O O Si Si O O O Si O O O O O Si O O O O Si O O O O Si O O Si Si Si O O O Si O O Si O O O O O O Si Si O O O O O Si Si Si Si O Hf O O Hf O O O Hf Hf O O O Hf O Hf O Hf O O Hf O O O O Hf O O O O O Hf Hf O O Hf Hf O O Hf Hf O Hf O O Hf O O O O O O O O Hf O Hf O Hf O O O O O O Hf O O O Hf Hf Hf O Sr Sr O O O O O Ge Ge", "tags": "0011100001111100010101111001100101010111011010111111001101100000000000111122222221121211112122221211111121212222222221211112222111221212111121111111111111", "positions_angstrom": [[10.264, 2.8, 5.445], [2.263, 7.018, 6.99], [4.666, 5.586, 12.177], [7.619, 0.901, 12.155], [3.959, 7.646, 10.533], [3.798, 2.827, 8.234], [10.419, 5.594, 7.485], [8.931, 3.667, 5.954], [3.517, 6.931, 5.986], [6.035, 6.088, 11.464], [5.537, 1.856, 9.851], [4.008, 2.458, 9.772], [9.681, 4.56, 11.829], [4.966, 9.964, 10.782], [2.628, 7.058, 8.57], [5.298, 7.05, 7.81], [6.586, 6.3, 8.402], [8.977, 0.16, 12.732], [7.691, 7.498, 8.468], [8.943, 6.732, 10.671], [1.378, 5.684, 6.806], [10.519, 0.628, 12.546], [4.749, 8.566, 11.563], [9.269, 2.548, 9.983], [0.679, 10.459, 11.233], [4.754, 1.205, 6.293], [3.985, 2.627, 6.63], [7.34, 0.264, 10.672], [0.966, 0.438, 13.886], [5.816, 10.239, 8.264], [1.142, 0.468, 6.075], [6.13, 7.703, 11.833], [9.658, 3.0, 8.515], [4.032, 8.873, 12.936], [2.437, 2.69, 6.082], [3.188, 5.378, 14.565], [10.167, 6.987, 8.261], [8.794, 5.891, 12.035], [4.103, 3.945, 10.396], [6.395, 0.835, 13.212], [7.506, 3.908, 5.168], [1.332, 8.174, 10.509], [5.952, 0.311, 9.8], [3.308, 9.922, 7.385], [10.557, 2.224, 12.291], [5.055, 7.336, 6.223], [0.544, 9.475, 9.944], [9.07, 7.57, 9.306], [6.235, 5.793, 9.892], [7.963, 2.494, 12.112], [9.49, 9.068, 9.714], [2.96, 3.803, 14.246], [1.452, 8.335, 6.481], [1.031, 9.946, 8.482], [2.498, 7.141, 10.142], [2.994, 1.529, 10.514], [5.306, 8.948, 5.999], [2.261, 5.762, 10.96], [7.257, 5.389, 12.228], [5.923, 6.235, 5.357], [10.247, 4.506, 8.667], [1.723, 9.815, 7.06], [6.281, 4.722, 5.929], [6.855, 5.044, 7.418], [4.933, 3.802, 6.001], [8.547, 2.899, 7.337], [9.44, 5.187, 6.264], [0.447, 2.175, 7.93], [0.943, 2.064, 6.36], [4.836, 10.209, 6.958], [3.4, 4.765, 11.545], [9.374, 3.024, 11.533], [2.199, 5.666, 16.988], [1.086, 1.346, 15.684], [0.951, 6.941, 22.58], [0.946, 9.383, 22.642], [9.7, 2.995, 22.219], [2.697, 6.99, 20.622], [4.446, 6.94, 22.579], [2.698, 1.743, 20.638], [2.697, 8.236, 22.211], [6.414, 6.736, 18.339], [6.125, 4.539, 17.677], [9.697, 9.715, 20.829], [6.094, 8.768, 17.209], [6.2, 2.995, 22.22], [3.983, 3.316, 18.558], [4.583, 10.187, 17.179], [8.033, 8.903, 15.208], [9.637, 1.627, 18.485], [6.194, 6.994, 20.621], [1.683, 3.133, 15.006], [0.95, 5.578, 21.104], [2.698, 4.461, 20.822], [7.948, 9.383, 22.644], [0.948, 4.14, 22.638], [7.969, 8.134, 18.722], [9.698, 8.239, 22.212], [4.874, 10.502, 15.213], [8.047, 5.684, 18.971], [2.666, 0.816, 16.776], [4.459, 0.846, 18.95], [7.542, 6.403, 16.281], [9.762, 7.065, 18.569], [4.448, 10.829, 21.12], [0.656, 5.387, 19.021], [9.7, 6.991, 20.625], [7.847, 4.384, 16.748], [7.949, 10.831, 21.122], [6.199, 4.465, 20.825], [7.949, 1.698, 22.597], [2.698, 2.993, 22.22], [0.948, 10.83, 21.121], [9.702, 4.461, 20.82], [7.951, 5.577, 21.101], [0.951, 1.696, 22.596], [4.446, 9.381, 22.64], [8.063, 9.452, 17.217], [4.449, 1.695, 22.595], [9.876, 0.906, 16.587], [9.854, 5.328, 16.722], [0.95, 2.938, 17.611], [0.939, 0.786, 19.058], [6.199, 9.719, 20.832], [7.952, 4.14, 22.635], [6.198, 1.747, 20.638], [6.197, 8.237, 22.211], [7.321, 3.155, 15.323], [5.881, 1.793, 14.941], [0.801, 7.166, 14.964], [4.448, 5.577, 21.103], [2.697, 9.716, 20.829], [4.534, 6.236, 18.955], [9.699, 1.742, 20.639], [3.687, 8.998, 18.457], [7.946, 6.942, 22.575], [4.256, 2.837, 14.517], [2.666, 1.844, 18.592], [8.199, 3.007, 18.205], [3.492, 7.729, 16.184], [4.447, 4.138, 22.636], [5.838, 2.68, 18.609], [2.843, 7.325, 18.455], [9.227, 7.298, 15.242], [9.117, 6.7, 13.367], [5.648, 8.199, 14.626], [3.407, 0.688, 12.608], [1.005, 7.938, 18.755], [5.966, 1.422, 17.019], [2.744, 3.758, 12.639], [8.194, 10.827, 18.815], [9.711, 8.321, 16.965], [0.835, 4.682, 17.45], [2.35, 6.646, 15.444]]}, "run_times": ["melt and quench of 2 cells with the learned potential PET-MAD, 64 runs (154 atoms): 1,842 to 5,367 s each on 4 vCPUs (AMD EPYC, Intel Xeon).", "r²SCAN relaxation, 128 runs (154 atoms): 109 to 813 s each on 16 vCPUs (AMD EPYC, Intel Xeon).", "HSE06 single point, 4 runs (154 atoms): 447 to 645 s each on 16 vCPUs (AMD EPYC)."]}